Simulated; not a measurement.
{"formula": "Al4As2O9", "space_group": "Pbam", "property": "Seebeck coefficient against doping and temperature", "of": {"carriers": "electrons"}, "method": {"name": "Boltzmann equation at a constant relaxation time, on HSE06's bands with spin–orbit coupling, as our own script fitted them to its levels and r²SCAN's", "program": "The DFT code and BoltzTraP2 26.3.1", "known_error": "In our only tests with gaps over 1 eV in r²SCAN, on three oxides and TiCoSb, whose gaps reach 2.2 eV, it fell short of all 14 measured coefficients, typically by a third."}, "notes": ["BoltzTraP2 interpolated the bands from 210 k-points that symmetry leaves distinct, and misses further points near the edges by about 1 meV.", "Each mass is that of one parabolic band with as many electrons and the same conductivity or Seebeck coefficient.", "The values without an axis are for grains of all orientations side by side.", "While one sign of carrier conducts, the coefficient depends on how the relaxation time changes with energy, and not on its length. The second set of values has scattering in proportion to the density of states, which in doped crystals missed measurements by more, nearly always falling short, and sometimes had the wrong sign.", "The highest power factor is sought among the dopings of 10¹⁷ to 10²¹ per cm³ that give the coefficient the carriers' own sign, and leave the Fermi level within 0.5 eV of the gap.", "Doping only moves the Fermi level in the static crystal's bands, which is crude at 10²¹ per cm³. Phonon drag and polarons are left out, and whether the crystal can be so doped or so heated isn't calculated.", "The remaining notes are on the crystal's structure and ground state.", "The gap in r²SCAN is typically 20 to 30% too narrow, by our tests."], "values": {"net_doping_per_cm3": [1e+18, 1e+19, 1e+20, 1e+21], "seebeck_coefficient_microvolt_per_K": {"300 K": [-468, -274, -106, -27], "600 K": [-560, -363, -178, -54], "900 K": [-616, -418, -227, -82]}, "seebeck_coefficient_with_scattering_by_density_of_states_microvolt_per_K": {"300 K": [-416, -225, -72, -6], "600 K": [-507, -311, -131, -12], "900 K": [-558, -361, -172, -23]}, "seebeck_coefficient_by_axis_microvolt_per_K": {"a": {"300 K": [-469, -274, -108, -30], "600 K": [-562, -366, -180, -62], "900 K": [-621, -423, -233, -95]}, "b": {"300 K": [-467, -272, -105, -17], "600 K": [-558, -361, -176, -45], "900 K": [-611, -414, -222, -71]}, "c": {"300 K": [-467, -273, -105, -26], "600 K": [-558, -361, -175, -47], "900 K": [-610, -413, -221, -67]}}, "conductivity_over_relaxation_time_1e18_per_ohm_m_s": {"300 K": [0.036, 0.36, 3.5, 28], "600 K": [0.035, 0.35, 3.4, 28], "900 K": [0.033, 0.33, 3.2, 26]}, "conductivity_over_relaxation_time_by_axis_1e18_per_ohm_m_s": {"a": {"300 K": [0.049, 0.49, 4.8, 41], "600 K": [0.047, 0.47, 4.6, 41], "900 K": [0.046, 0.46, 4.5, 40]}, "b": {"300 K": [0.018, 0.18, 1.7, 12], "600 K": [0.017, 0.17, 1.6, 12], "900 K": [0.016, 0.15, 1.5, 11]}, "c": {"300 K": [0.043, 0.43, 4.1, 31], "600 K": [0.04, 0.4, 3.9, 30], "900 K": [0.038, 0.37, 3.6, 28]}}, "fermi_level_above_the_conduction_band_bottom_eV": {"300 K": [-0.08, -0.01, 0.09, 0.38], "600 K": [-0.21, -0.09, 0.06, 0.37], "900 K": [-0.36, -0.18, 0.02, 0.35]}, "conductivity_mass_in_electron_masses": {"300 K": [0.77, 0.78, 0.8, 1.0], "600 K": [0.81, 0.81, 0.83, 1.0], "900 K": [0.86, 0.86, 0.88, 1.1]}, "seebeck_mass_in_electron_masses": {"300 K": [0.82, 0.82, 0.83, 0.88], "600 K": [0.84, 0.84, 0.85, 0.91], "900 K": [0.86, 0.86, 0.87, 0.95]}, "highest_power_factor_over_relaxation_time_1e10_W_per_m_K2_s": {"300 K": 4.1, "600 K": 11, "900 K": 20}, "doping_at_that_power_factor_per_cm3": {"300 K": 7e+19, "600 K": 2e+20, "900 K": 3e+20}, "seebeck_coefficient_at_that_power_factor_microvolt_per_K": {"300 K": -130, "600 K": -135, "900 K": -139}, "gap_of_these_bands_eV": 5.22}, "structure": {"cell": {"a": 7.679, "b": 7.884, "c": 5.58}, "sites": [["Al", "4e", 0, 0, 0.2423], ["Al", "4g", 0.1519, 0.3413, 0], ["As", "4h", 0.1951, 0.6901, 0.5], ["O", "2c", 0, 0.5, 0], ["O", "4g", 0.1286, 0.9046, 0], ["O", "4h", 0.1385, 0.9143, 0.5], ["O", "8i", 0.1438, 0.2037, 0.2607]], "relaxed_in": "r²SCAN", "starting_structure": "a guess, made by putting other elements into another crystal's structure, and relaxing or resizing it with learned potentials"}, "ground_state": {"method": "r²SCAN", "program": "dft", "energy_above_hull_meV_per_atom": 0, "magnetic_order": "none"}, "notes_on_the_results": {"notes": ["The bands are r²SCAN's, corrected by a fit to HSE06's own levels at 38 k-points. Near the edges the fit misses a point that is left out of it by about 1 meV, on average.", "The bands have a gap of 5.22 eV, against a gap of 4.34 eV in r²SCAN with spin–orbit coupling.", "Within 0.3 eV of their bottom, the conduction bands have minima at the zone-boundary point k = (0, 0, 0.5) (one valley). Here k is in the reciprocal axes of the conventional cell. Valleys with a barrier of under 15 meV between them count as one."]}, "run_times": {"this_property": ["r²SCAN+SOC single point with band energies, 8 runs (30 atoms, 24 k-points): from 10 s (bands at 8 k-points) to 60 s (bands at 57 k-points) on 16 vCPUs (AMD EPYC), summing to 3.9 min.", "Gaussian-process model of a hybrid's correction to the bands, 3 runs: 2 s each on 4 vCPUs (AMD EPYC), summing to 6 s.", "HSE06+SOC single point with band energies, 5 runs (30 atoms, 3×3×3 k-mesh, bands at 6 k-points, light settings): 98 s to 2.8 min each on 16 vCPUs, summing to 11 min.", "BoltzTraP2, band interpolation and Boltzmann transport (30 atoms, 11 bands, 210 irreducible k-points): 5 s on 4 vCPUs (AMD EPYC).", "BoltzTraP2, band interpolation and search for valleys (30 atoms, 11 bands, 210 irreducible k-points): 3 s on 4 vCPUs (AMD EPYC).", "Together these used 4.0 vCPU-hours."]}}